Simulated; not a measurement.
{"formula": "Ti11O18", "space_group": "P1", "property": "refractive index and optical absorption", "method": {"name": "r²SCAN+U by independent particles, moved to HSE06's gap, without excitons, local fields, phonons or spin–orbit coupling", "program": "dft", "known_error": "We have no test on magnets, and in our tests on 54 other crystals with direct gaps over 1.2 eV, it missed the refractive index measured below the gap by 3% on average."}, "notes": ["In a magnet one shift for all transitions is crude, and those within an ion's own shell, which colour many such crystals, are missing.", "HSE06 can hold up moments and open a false gap in a compound that is really a metal, as many with one d electron or a mixed valence are.", "The onsets share the error of HSE06's gap. In our tests on seven magnetic oxides of Ti or V, HSE06's gap was 0.9 to 2.2 eV wider than the measured one.", "The remaining notes are on the crystal's structure and ground state.", "r²SCAN+U can choose the wrong magnetic order, or give one to a crystal that really has none.", "A U can give moments to a compound with one d electron that really has none, as it does the metal SrVO₃, and VO₂, whose ions really pair."], "structure": {"cell": {"a": 5.517, "b": 7.548, "c": 8.842, "alpha": 113.27, "beta": 105.03, "gamma": 95.82}, "sites": [["Ti", "1a", 0, 0, 0], ["Ti", "1a", 0.0047, 0.495, 0.9945], ["Ti", "1a", 0.2622, 0.8775, 0.3459], ["Ti", "1a", 0.2665, 0.3868, 0.3393], ["Ti", "1a", 0.3359, 0.3374, 0.6632], ["Ti", "1a", 0.5766, 0.1899, 0.9806], ["Ti", "1a", 0.5955, 0.7074, 0.9918], ["Ti", "1a", 0.654, 0.6597, 0.3271], ["Ti", "1a", 0.6619, 0.1631, 0.3334], ["Ti", "1a", 0.9321, 0.0252, 0.6683], ["Ti", "1a", 0.9451, 0.5526, 0.6601], ["O", "1a", 0.0182, 0.3095, 0.1169], ["O", "1a", 0.0377, 0.3427, 0.4573], ["O", "1a", 0.0189, 0.3374, 0.7664], ["O", "1a", 0.2058, 0.0485, 0.5471], ["O", "1a", 0.2424, 0.0625, 0.8825], ["O", "1a", 0.2582, 0.0588, 0.2395], ["O", "1a", 0.341, 0.6203, 0.7766], ["O", "1a", 0.336, 0.6525, 0.4097], ["O", "1a", 0.369, 0.6745, 0.1342], ["O", "1a", 0.5615, 0.3607, 0.2184], ["O", "1a", 0.5688, 0.3712, 0.5255], ["O", "1a", 0.5949, 0.3955, 0.905], ["O", "1a", 0.651, 0.9681, 0.4373], ["O", "1a", 0.6899, 1.0088, 0.1036], ["O", "1a", 0.7255, 0.0341, 0.8139], ["O", "1a", 0.8888, 0.7242, 0.5524], ["O", "1a", 0.9133, 0.7132, 0.9017], ["O", "1a", 0.9086, 0.7099, 0.2014]], "relaxed_in": "r²SCAN+U (U = 1.4 eV on Ti)", "starting_structure": "a calculated one from the Materials Project"}, "values": {"refractive_index_at_long_wavelengths": 2.57, "electronic_permittivity": 6.62, "refractive_index_at_589_nm": 2.65, "refractive_index_at_589_nm_by_polarisation": {"at 16° from a": 2.47, "at 17° from b": 2.6, "at 19° from c": 2.91}, "birefringence_at_long_wavelengths": 0.171, "birefringence_at_589_nm": 0.438, "abbe_number": null, "onset_of_direct_absorption_at_1_per_μm_eV": 1.57, "onset_above_band_gap_eV": 0.12, "onset_of_direct_absorption_at_10_per_μm_eV": 1.77, "direct_absorption_at_589_nm_per_μm": 26, "efficiency_of_an_ideal_solar_cell_0.5_μm_thick_by_direct_absorption_percent": 28.2}, "ground_state": {"method": "r²SCAN+U", "program": "dft", "energy_above_hull_meV_per_atom": 37, "magnetic_order": "ferrimagnetic"}, "notes_on_the_results": {"notes": ["Every transition is moved up by 0.70 eV, which makes the least direct gap 1.54 eV, as in HSE06. The band gap in HSE06 is 1.45 eV, and without phonons nothing is absorbed between the two.", "The transition across r²SCAN+U's least direct gap, at Γ, is weak: its Kane energy 2|p|²/m is 0.01 eV, as a mean over polarisations. No transition at that point up to 3.0 eV higher has a mean Kane energy of 1 eV.", "The polarisations' onsets lie close together: their spread, from where one reaches 1 per μm to where all do, is 0.02 eV.", "Up to 9 eV, the mean ε₂, smoothed, has a peak of 6.5 at 2.0 eV.", "Light of 589 nm lies above the direct gap, so the index there is the real part of a complex one, which we haven't tested and which can change fast with the wavelength. The mean index doesn't rise from 656 nm to 486, where it is 3.18 and 2.09, so it has no Abbe number.", "Sunlight (AM1.5G) offers 31.0 mA/cm² above the band gap of 1.45 eV, of which a film 500 nm thick on a mirror, with no reflection at its front, absorbs 26.8 by direct transitions. With only the radiative loss of a perfect absorber with that gap, a film's efficiency would be 28.2%.", "The remaining notes are on the crystal's structure and ground state.", "Its opposed Ti moments are equal, as in an antiferromagnet, and it counts as ferrimagnetic only because no symmetry relates their sites."]}, "run_times": {"this_property": ["HSE06 single point with band energies (29 atoms, 36 k-points, bands at 8 k-points, spin-polarised): 4.6 min on 16 vCPUs (AMD EPYC).", "r²SCAN+U single point with independent-particle optics, 2 runs (29 atoms, 160 k-points, spin-polarised): 7.0 min (1 k-point for the optics, 91 empty bands) and 51 min (130 empty bands) on 16 vCPUs (AMD EPYC).", "Together these used 17 vCPU-hours."]}}